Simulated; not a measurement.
{"title": "Diffusion of V through Ru₂Al₃, by Ru vacancies", "series": ["Guests in Ru₂Al₃, on the Ru site", "V in intermetallic compounds, on a host atom's site"], "method": "Plane-wave PAW DFT in our DFT code, in a neutral periodic cell of the ideal crystal, of fixed size, at 0 K, with no zero-point energy or spin–orbit coupling. The learned potential PET-MAD-S 1.6 proposed starting structures, and gives none of the values. r²SCAN relaxed them with quicker settings: a 2×2×2 k-mesh, a smearing of 0.2 eV, coarser grids, larger cores for a host's late metals, and plane waves that fade out around 390 eV. r²SCAN's energies are single points at those structures, on a 5×5×5 mesh (interpolated from a coarser one) with that cutoff at 450 eV and a search for lower electronic and magnetic states, and are extrapolated from a smearing of 0.1 eV to none. PBEsol, RPBE and optB86b-vdW gave single points on the coarse mesh, with spin only where r²SCAN has moments and with those structures stretched to each one's own lattice, and take r²SCAN's correction for the mesh.", "search": "The potential found 28 forms and tried 97 paths between them. r²SCAN then made 19 relaxations, screened the saddles that could matter by single points, and made 9 climbing-image elastic bands, from bent starts. No saddle's vibrations were calculated. The search allows one vacancy, within 5.5 Å of the guest, and at most one host atom on a wrong site, so it leaves out clusters of vacancies. This is diffusion through the perfect lattice, while in a real film grain boundaries are often much faster.", "definitions": "The migration barrier is the highest saddle of the lowest path found on which the guest can travel without end, over the defect's lowest form. The pair has to travel as a whole, so the vacancy must also get round the guest, or leave it and come back. A binding energy is positive where the two attract. The activation energies are the highest saddle over the lone guest on its site, with and without the cost of making the vacancy, and hold at low temperature while few guests are paired. But where a vacancy costs less than the binding energy, most guests on these sites are paired in equilibrium, so the one with equilibrium vacancies counts from the pair, and equals the migration barrier. Clusters aren't allowed for. A guest that prefers another sort of site has to pay that difference too. A removed host atom goes to a reservoir at either of two limits. Each is where the host meets that pure element (hexagonal close-packed Ru; face-centred cubic Al) or, if that comes first, where the other element's vacancies cost nothing. Each method has its own limits, which are named as in r²SCAN. These are outer bounds, which ignore antisites, the host's other compounds and any that the guest would form. A relaxation volume is by how much the defect would swell the crystal at a fixed shape (which the bulk modulus also assumes), and directions are on the conventional cell's three axes.", "known_errors": "Against measurements, the main method's activation energies with equilibrium vacancies, taken at a pure element's chemical potential or midway between the two and not at these records' narrower limits, were 51% off on average (2.25 eV, and at worst 101% too high, for Mo in MoSi₂) for 10 cases in TiC, ZrC, NbC, NiAl, MoSi₂, TiSi₂, CoSi₂ and TiN, and 9 were too high. That misses our mark for the values. The other functionals erred alike. The cell's size and the search's limits explain a part. The rest, which wasn't tested, is probably that real samples are off stoichiometry, and diffuse by clusters of defects or along boundaries. So diffusion in a real film may be many decades faster. The barrier wasn't checked apart from the other terms. In tests, a final mesh 1.6 times as dense moved 9 barriers by 0.01 eV on average (0.4% of their size, and 0.03 eV at most), and 21 vacancies' formation energies by 0.03 eV on average (1.4% of their size, and 0.13 eV at most). Cells of twice the size moved 14 barriers by 0.09 eV on average (3.0% of their size, and 0.39 eV at most), and 12 vacancies' formation energies by 0.07 eV on average (2.3% of their size, and 0.29 eV at most). VASP in our DFT code's place moved 7 barriers by 0.01 eV on average (0.3% of their size, and 0.02 eV at most), and 4 vacancies' formation energies by 0.01 eV on average (0.3% of their size, and 0.02 eV at most). The search can miss a lower path or form. Of 53 routes that a test searched again, twice as hard and with other potentials, 4 ended with a saddle or a resting form over 0.1 eV lower, and 2 with one that much higher, by up to 23% of the barrier. Binding energies are less sure in proportion. The denser mesh moved 7 of them by 0.03 eV on average (9% of their size, and 0.06 eV at most), and the larger cells moved 10 by 0.04 eV (10%, and 0.14 eV at most).", "doubts": ["Some of these results are doubtful; see the notes after them."], "host": {"name": "Ru₂Al₃", "structure": "Os₂Al₃ type", "space_group": "I4/mmm (139)", "r²SCAN lattice constants, Å": [3.077, 3.077, 14.287], "r²SCAN bulk modulus, GPa": 194, "supercell": "125 sites, at least 13.01 Å from their images", "formation energy, eV per atom": {"r²SCAN": -0.77, "PBEsol": -0.67, "RPBE": -0.67, "optB86b-vdW": -0.67}, "r²SCAN mean Bader charges, e": {"Ru": -2.96, "Al": 1.98}, "r²SCAN chemical potentials, in eV from the pure elements'": {"Ru-rich": {"Ru": 0.0, "Al": -1.28}, "Al-rich": {"Ru": -1.91, "Al": 0.0}}}, "values": {"migration barrier, eV": {"r²SCAN": 3.13, "PBEsol": 3.31, "RPBE": 2.98, "optB86b-vdW": 3.16}, "vacancy's formation energy, eV": {"against pure Ru": {"r²SCAN": 2.63, "PBEsol": 2.42, "RPBE": 2.33, "optB86b-vdW": 2.38}, "Ru-rich": {"r²SCAN": 2.63, "PBEsol": 2.42, "RPBE": 2.33, "optB86b-vdW": 2.38}, "Al-rich": {"r²SCAN": 0.71, "PBEsol": 0.74, "RPBE": 0.64, "optB86b-vdW": 0.71}}, "activation energy with equilibrium vacancies, eV": {"Ru-rich": {"r²SCAN": 5.61, "PBEsol": 5.56, "RPBE": 5.15, "optB86b-vdW": 5.36}, "Al-rich": {"r²SCAN": 3.7, "PBEsol": 3.89, "RPBE": 3.47, "optB86b-vdW": 3.69}}, "binding energy of the lowest pair, eV": {"r²SCAN": 0.14, "PBEsol": 0.17, "RPBE": 0.16, "optB86b-vdW": 0.17}, "activation energy at a fixed concentration of vacancies, eV": {"r²SCAN": 2.99, "PBEsol": 3.15, "RPBE": 2.82, "optB86b-vdW": 2.99}, "r²SCAN binding energy of a pair 4.66 Å apart, eV": 0.04, "the path's highest hop that moves the guest": {"in which": "the guest moves 3.22 Å", "its top over the lowest pair, eV": {"r²SCAN": 2.63, "PBEsol": 2.85, "RPBE": 2.59, "optB86b-vdW": 2.72}}, "directions": "That barrier is for travel within the (0 0 1) plane or any equivalent. A vacancy that goes further than 5.5 Å from the guest wasn't tried, and might open more directions at that barrier.", "migration barrier in all three dimensions (an upper bound), eV": {"r²SCAN": 6.64, "PBEsol": 6.5, "RPBE": 6.1, "optB86b-vdW": 6.24}, "agreement": "r²SCAN, PBEsol, RPBE and optB86b-vdW put the migration barrier from 2.98 to 3.31 eV, a spread of 11% of r²SCAN's value."}, "rates": {"about": "Each is log₁₀ of a rate in s⁻¹, as ν exp(−E/kT) with that functional's energy. ν is 3.9 THz, the frequency in a sine-shaped well of the limiting hop's r²SCAN height, length and mass. That leaves out the entropy and the number of equivalent hops, which can add two or more decades, and an error of 0.1 eV is 0.75 decades at 400 °C.", "one pair's passages over the highest saddle": {"100 °C": {"r²SCAN": -29.7, "PBEsol": -32.1, "RPBE": -27.7, "optB86b-vdW": -30.1}, "400 °C": {"r²SCAN": -10.8, "PBEsol": -12.2, "RPBE": -9.7, "optB86b-vdW": -11.1}, "800 °C": {"r²SCAN": -2.1, "PBEsol": -3.0, "RPBE": -1.4, "optB86b-vdW": -2.3}}}, "the lowest form, in r²SCAN": {"form": "The guest is on a site of Ru, 0.32 Å from its centre. Empty site: Ru (4.1 Å from the guest).", "guest's nearest atoms' distances, Å": {"Ru": [2.41, 3.05, 3.07, 3.07, 3.09], "Al": [2.63, 2.63, 2.66, 2.66, 2.68, 2.68, 2.69, 2.69]}, "guest's Bader charge, e": 0.54, "guest's Bader volume, Å³": 12.1, "guest's moment, μB": 1.21, "relaxation volume, Å³": 1.8, "atoms around the guest (x y z from it, Å)": "Ru 0.00 -0.05 -2.41; Al 1.69 1.63 -1.18; Al -1.69 1.63 -1.18; Al -1.67 -1.69 -1.20; Al 1.67 -1.69 -1.20; Al -1.54 1.50 1.59; Al 1.54 1.50 1.59; Al -1.52 -1.55 1.58; Al 1.52 -1.55 1.58; Ru 0.00 3.03 0.33; Ru -3.06 -0.03 0.34; Ru 3.06 -0.03 0.34; Ru 0.00 -3.07 0.32; Al 0.00 -0.03 3.21"}, "the highest saddle, in r²SCAN": {"on a hop in which": "an atom of Ru moves 3.1 Å", "that atom's nearest atoms' distances, Å": {"Al": [2.34, 2.34, 2.43, 2.43]}, "guest's nearest atoms' distances, Å": {"Al": [2.65, 2.65, 2.65, 2.65, 2.66, 2.66, 2.67, 2.67, 3.15], "Ru": [2.98, 3.06, 3.11, 3.11, 3.13]}, "guest's Bader charge, e": 0.41, "guest's Bader volume, Å³": 13.5, "guest's moment, μB": 2.14, "relaxation volume, Å³": 7.4, "atoms around the guest (x y z from it, Å)": "Al 1.81 1.56 -1.14; Al -1.81 1.56 -1.14; Al 1.56 1.48 1.56; Al -1.56 1.48 1.56; Al 1.53 -1.56 1.53; Al -1.53 -1.56 1.53; Al 1.67 -1.66 -1.25; Al -1.67 -1.66 -1.25; Ru 0.00 2.97 0.21; Ru 0.00 -3.06 0.23; Ru -3.09 -0.06 0.29; Ru 3.09 -0.06 0.29; Ru 0.00 1.48 -2.76; Al 0.00 -0.04 3.15"}, "path": {"about": "Energies here are r²SCAN's with the quicker settings, over form A, which is the lowest with the final ones. These hops can be repeated without end, and each round advances the guest by 3.08 Å along [0 1 0] on average.", "forms": {"A": {"energy, eV": 0.0, "form": "The guest is on a site of Ru, 0.32 Å from its centre. Empty site: Ru (4.1 Å from the guest)."}, "B": {"energy, eV": 0.09, "form": "The guest is on a site of Ru, 0.25 Å from its centre. Empty site: Ru (2.8 Å from the guest)."}, "C": {"energy, eV": 0.14, "form": "The guest is on a site of Ru, 0.32 Å from its centre. Empty site: Ru (3.2 Å from the guest)."}}, "hops": [{"from": "A", "to": "B", "in which": "an atom of Ru moves 3.1 Å", "top, eV": 3.06}, {"from": "B", "to": "A", "in which": "an atom of Ru moves 3.1 Å", "top, eV": 3.06}, {"from": "A", "to": "C", "in which": "an atom of Ru moves 3.02 Å", "top, eV": 2.24}, {"from": "C", "to": "C", "in which": "the guest moves 3.22 Å", "top, eV": 2.6}, {"from": "C", "to": "A", "in which": "an atom of Ru moves 3.02 Å", "top, eV": 2.24}]}, "notes_on_the_results": {"doubts": ["A host atom's hop limits the path, and atoms can take wrong sites well under its top. Cycles with two host atoms on wrong sites weren't tried, so the barrier is an upper bound."]}, "run_times": ["r²SCAN relaxation of the perfect supercell, in our DFT code (125 atoms): 48 s on 16 vCPUs (AMD EPYC).", "r²SCAN single points at the full cutoff, on the fine mesh with a search for lower electronic states, and on the coarse mesh, in our DFT code, 8 runs (124 to 125 atoms): 27 to 33 s each on one H100.", "single points in PBEsol, RPBE, optB86b-vdW, in our DFT code, 4 runs (124 to 125 atoms): 10 to 99 s each on one H100.", "relaxations of a reference crystal or molecule in each functional, in our DFT code, 8 runs (1 to 5 atoms): 5 to 53 s each on 8 vCPUs (AMD EPYC).", "a search for forms and paths with the learned potential PET-MAD-S 1.6, which only proposes structures (124 atoms): 1,923 s on 8 vCPUs (AMD EPYC).", "a stretch of the search for the lowest path, which is many r²SCAN relaxations and elastic bands, in our DFT code (124 atoms): 477 s on one H100.", "a search for single sites' forms with the learned potential PET-MAD-S 1.6, which only proposes structures, 2 runs (124 to 125 atoms): 79 to 248 s each on 4 vCPUs (AMD EPYC, Intel Xeon).", "r²SCAN relaxations of one site, in our DFT code, 2 runs (124 to 125 atoms): 99 to 295 s each on 8 vCPUs (AMD EPYC, AMD EPYC 9755)."]}